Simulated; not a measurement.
{"fragment": "SiH3SiH2", "formula": "Si2H5", "covered_by": "CH2CHCH2*, 3 in the cell, or 2.9 a nm²", "face": "δ-Ni₂Si(100)", "about": "Part of a network of reactions for the thermal atomic layer deposition of Ni2Si on itself. The slab was cut from the crystal at rev-vdW-DF2's lattice (a = 5.016, b = 3.715, c = 7.040 Å), and is 6.9 Å thick, with its lowest 44% of atoms held and Ni outermost. In rev-vdW-DF2 it had the lowest surface energy, by only 1 to 3%, of 57 endings of 9 low-index faces that aren't polar, each in its smallest cell, at chemical potentials midway between those of the film's equilibria with its two neighbouring solids. In rev-vdW-DF2's tests of this slab with Cl, CO and an adatom, a finer k-mesh than the energies' moved an energy of adsorption by up to 0.007 eV (0.5%), a wider cell (where the site was the same) by 0.009 eV (0.7%), and more held layers by 0.07 eV (5.0%), where the percentages are of those energies' mean size. The film is taken to be this form of the crystal, though it may grow in another, or be amorphous.", "method": "Plane-wave PAW DFT in our DFT code. rev-vdW-DF2 made the structures and vibrations, from starts that learned potentials proposed, and r²SCAN+rVV10, optB88-vdW and RPBE are single points on those structures. optB88-vdW is close kin to rev-vdW-DF2, so their agreement shows little. RPBE has no dispersion, so it binds large fragments too weakly, to the slab and to each other. A star marks what is adsorbed. Energies are electronic, with no zero-point energy unless they say so. PET-MAD ran with D3 dispersion. The slab is Ni48Si24, with its lowest 32 atoms held, in a cell of 1.05 nm² by 25 Å, with a dipole correction. Its k-mesh is 2×2 shifted for structures and 3×3 for energies, which are extrapolated from a Gaussian smearing of 0.2 eV. Each energy had a search for lower electronic states. rev-vdW-DF2's also tested for a magnet, and the other methods have spin only where it found one. In a bond or a structure the slab's atoms are marked (s) and the layer's (l), and z is from the slab's highest atom under the layer alone. Atoms count as bonded within 1.22 times the sum of their covalent radii plus 0.1 Å, and hollows of different stacking aren't told apart. Wavenumbers are with the slab held still, so by the reduced mass the stretch of a bond to one of its atoms is too low, by up to about half where that atom is much the lighter. The layer is held still too, so the stretch of a heavy atom's bond to one of its light atoms can be several times too low. The layer's copies are spectators, and whatever the equation names is added to them. Every structure has that same count, which stay whole on the slab but are arranged anew, and its energy is taken against the layer alone, as its own search arranged it, which needn't be the lowest way. What is added can squeeze the spectators into the rest of a small cell, which can cost more than on a wide face at this coverage. Only a metal atom that is added, bare or in a complex, may bond to spectators, and not if one of its ligands is their like. Any other bond to one counts as another species, and so as another step. Whether such a layer would form, or last at a process's temperature, isn't tested here.", "the_layer_alone_in_rev-vdW-DF2": {"copies_by_their_bonds": {"C to 1 Ni (×3)": 3}}, "known_errors": ["Against 9 binding energies of H, O and small molecules on Ru, Rh and Ir, derived from measurements, the mean absolute error was 0.33 eV (29% of the mean size) in rev-vdW-DF2, 0.49 (43%) in r²SCAN+rVV10, 0.33 (29%) in optB88-vdW and 0.29 (25%) in RPBE. In rev-vdW-DF2, all of them were too strong. RPBE's error is mostly that of NH₃ and two alkanes, which it binds too weakly or not at all. In rev-vdW-DF2, 7 differences between them of over 0.2 eV (0.61 on average) were 25% off, and 100% had the right sign. So rev-vdW-DF2 missed our pass mark (0.2 eV and 25%, with differences under 50% off and 85% right in sign). Trends between faces are barely tested. No measured case had a halogen, a precursor or a large ligand, or was on Mo or a compound.", "That check is of clean faces. Among spectators only two values were checked, water's binding among O on Ru and CO's barrier to burning among O on Rh (with 0.44 of a layer, against the measured 0.5), and the mean absolute error was 0.18 eV (20% of the mean size) in rev-vdW-DF2, 0.33 (37%) in r²SCAN+rVV10, 0.18 (21%) in optB88-vdW and 0.27 (30%) in RPBE. These are too few for a pass.", "A lower arrangement may exist. A fragment that is no step's reactant has seldom had such a start.", "Of 161 random states and tops on covered faces, a search twice as long from another seed found one lower by over 0.1 eV for 29 (18%), by 1.12 eV at most, and only a higher one for 25. It found one for 1 of the 2 that had none.", "In 14 random cases with no spin in the narrower cells, VASP's r²SCAN+rVV10 gave the saddles' heights over their two ends within 0.008 eV of this program's on average (1.0% of their mean size), and 0.04 eV at worst."], "search": "The learned potential PET-MAD relaxed 64 starts, and then 32 changes to the lowest. One more had DFT's state on the clean face, held while the spectators settled. Some were set aside, as it bonded to a spectator (12 starts); it broke up (5 starts). Another learned potential relaxed the lowest again. DFT relaxed 4 of the proposed structures.", "reaction": "2 SiH4(g) → SiH3SiH2* + 1.5 H2(g)", "its_energy_eV": {"clean": {"rev-vdW-DF2": -2.75, "r²SCAN+rVV10": -3.12, "optB88-vdW": -2.46, "RPBE": -1.85}}, "in_rev-vdW-DF2": {"bonded": "Si to 3 Ni and 1 Si; H to 1 Ni (×2); Si to 2 Ni", "bonded_on_the_clean_face": "Si to 3 Ni and 1 Si; H to 1 Ni (×2); Si to 2 Ni", "bonds_to_the_slab_Å": {"Si1–Ni(s)": [2.21, 2.25, 2.43], "Si1–Si(s)": [2.9], "H2–Ni(s)": [1.62], "Si4–Ni(s)": [2.26, 2.35], "H7–Ni(s)": [1.59]}, "own_bonds_Å": {"Si1–H2": 1.68, "Si1–H3": 1.5, "Si1–Si4": 2.83, "Si4–H5": 1.5, "Si4–H6": 1.5, "Si4–H7": 1.72}, "bader_charge_e": 0.24, "bader_charges_e": {"Si1": 1.35, "H2": -0.5, "H3": -0.64, "Si4": 1.78, "H5": -0.65, "H6": -0.65, "H7": -0.45}, "work_function_eV": {"the_layer_alone": 4.24, "with_it": 4.3}, "wavenumbers_cm-1": "156 163 195 275 301 313 340 477 510 555 604 683 707 956 1066 1121 1500 1532 2096 2099 2117", "to_the_nearest_spectators_Å": ["H5–H(l) 2.37", "H2–H(l) 2.52", "Si4–H(l) 2.72"], "structure_Å": "Si1 0.00 0.00 0.95; H2 1.58 -0.28 1.43; H3 -0.74 -0.83 1.95; Si4 0.57 2.68 1.66; H5 1.77 2.06 2.30; H6 -0.17 3.28 2.82; H7 1.34 4.11 1.13; Ni(s) -0.19 -0.12 -1.47; Si(s) 0.39 -2.28 -0.80; Ni(s) -0.70 1.86 -0.02; Ni(s) 1.87 -0.63 -0.12; Ni(s) 0.99 3.77 -0.38; H(l) 3.64 1.42 0.98; H(l) 3.79 -1.40 1.88; H(l) -1.71 4.13 1.97"}, "run_times": ["a search for a fragment's layers with the learned potential PET-MAD (152 atoms): 7,235 s on 16 vCPUs (AMD EPYC).", "anneals by molecular dynamics, and relaxations with a learned potential, and not DFT (96 atoms): 108 s on one shared H100.", "relaxations with a learned potential, and not DFT, 2 runs (96 to 103 atoms): 1 to 2 s each on one shared H100.", "rev-vdW-DF2 relaxation of a slab in our DFT code, 9 runs (96 to 103 atoms): 134 to 421 s each on 16 vCPUs (AMD EPYC, Intel Xeon).", "rev-vdW-DF2 single point on a slab in our DFT code, with a search for lower electronic states, 3 runs (96 to 103 atoms): 38 to 431 s each on 16 vCPUs (AMD EPYC).", "a search for a fragment's poses with the learned potential PET-MAD (79 atoms): 188 s on 16 vCPUs (AMD EPYC).", "a search for a fragment's poses among spectators with the learned potential PET-MAD (103 atoms): 925 s on 16 vCPUs (Intel Xeon).", "a search for spectators' places around a held fragment with the learned potential PET-MAD (103 atoms): 197 s on 16 vCPUs (AMD EPYC).", "r²SCAN+rVV10 single point on a slab in our DFT code, with a search for lower electronic states, 2 runs (96 to 103 atoms): 135 to 183 s each on 16 vCPUs (AMD EPYC).", "optB88-vdW single point on a slab in our DFT code, with a search for lower electronic states, 2 runs (96 to 103 atoms): 56 to 65 s each on 16 vCPUs (AMD EPYC).", "RPBE single point on a slab in our DFT code, with a search for lower electronic states, 2 runs (96 to 103 atoms): 63 to 128 s each on 16 vCPUs (AMD EPYC, Intel Xeon).", "rev-vdW-DF2 force constants of an adsorbate by finite differences in our DFT code, 2 runs (103 atoms): 250 to 346 s each on 16 vCPUs (AMD EPYC)."]}